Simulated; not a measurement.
{"material": "amorphous Ge₂₃Se₄₇Te₃₀", "family": "selector and phase-change alloys", "design": {"base": "Se", "second": "Te", "second_percent": 30, "third": "Ge", "third_percent": 23, "fourth": null, "fourth_percent": 0}, "nominal_atomic_percent": {"Ge": 23.0, "Se": 47.0, "Te": 30.0}, "method": "One cell of this glass, which learned potentials quenched from the melt and DFT then relaxed. One cell's values scatter about the glass's. The melts were cooled under a load, which was chosen to bring six trial glasses near their measured densities. So fast a quench leaves more disorder than a real glass has, and the composition may really crystallise or unmix. VASP then calculated the cells in r²SCAN+rVV10 at one k-point, without spin. A cell counts as relaxed if no force is over 0.15 eV/Å. A learned potential proposes how the ions follow a strain or a field, and directions in which it slides are pinned. That can leave one cell's modulus a fifth too high. The moduli are Voigt's averages, an upper bound. Neighbours are counted within 0.4 Å of the sum of their covalent radii but not across four-membered rings, and their means are over the atoms. The mean bond length averages each kind of bond's median. The formation energy is from the elements' crystals and molecules, whose runs had their own cutoff and k-meshes, with no correction. The electrons' responses are plain r²SCAN's. The spectrum is of independent electrons on a finer mesh, with the empty bands raised by HSE06's shift. Tauc's line is fitted where α is 100,000 to 400,000 per cm. The index is at 1550 nm, from that spectrum alone. The index leaves out the defects' absorption, below the Tauc gap or under 0.25 eV in r²SCAN. A nearly gapless cell's index can be a fifth from the others'.", "check_against_measurements": {"summary": "Against measurements on chalcogenide films and glasses, this method's mean error, and its root-mean-square error in a change, were: density 3% low and 4% (32 cases, and 1 with no value); Young's modulus 14% low and 20% (32 cases); index 7% high and 11% (18 cases); dielectric constant κ 4% high and 24% (8 cases, and 2 with no value); Tauc gap 22% low and 29% (27 cases). Over amorphous materials of all sorts, they were 1% high and 2% for 50 bond lengths, and 1% high and 13% for 53 coordination numbers. Between like materials the Tauc gap did no better than predicting no change. There were too few cases to judge dielectric constant κ. No formation energy or thermal conductivity was compared.", "properties": {"density": {"bar": "met", "least_change_taken_as_resolved": "10%"}, "Young's modulus": {"bar": "missed, with an error in a change of 20%, against a bar of 13% and 44% for predicting no change", "least_change_taken_as_resolved": "22%"}, "refractive index": {"bar": "missed, with an error in a change of 11%, against a bar of 3.5% and 22% for predicting no change", "least_change_taken_as_resolved": "13%"}, "mean bond length": {"bar": "missed, with an error in a change of 2.7% among films, against a bar of 2% and 22% for predicting no change", "least_change_taken_as_resolved": "4%"}, "mean coordination number": {"bar": "missed, with an error in a change of 13% (15% among films), against a bar of 10% and 69% for predicting no change", "least_change_taken_as_resolved": "17%"}}, "failed": {"Tauc gap, between like materials": "an error in a change of 29%, against a bar of 9% and 24% for predicting no change"}}, "atoms_in_the_cell": {"Ge": 23, "Se": 47, "Te": 30}, "density_g_per_cm3": 4.73, "youngs_modulus_gpa": 16.71, "mean_coordination": 2.54, "mean_bond_length_angstrom": 2.506, "formation_energy_ev_per_atom": -0.066, "static_dielectric_constant": 16.07, "refractive_index": 3.063, "tauc_gap_ev": 1.157, "bulk_modulus_gpa": 14.114, "shear_modulus_gpa": 6.414, "electronic_dielectric_constant": 8.868, "hse06_gap_between_levels_at_gamma_ev": 1.251, "failures": [], "structure_from_the_learned_potential": {"cubic_cell_side_angstrom": 14.769, "positions_angstrom": {"Ge": [[10.127, 14.086, 12.467], [10.936, 8.742, 5.718], [13.273, 12.578, 0.722], [11.595, 12.744, 9.265], [9.538, 12.156, 0.746], [9.924, 4.235, 9.326], [4.782, 3.174, 13.291], [13.927, 14.12, 7.579], [14.626, 9.337, 5.431], [5.094, 4.147, 10.44], [2.144, 10.633, 12.193], [0.443, 11.605, 2.666], [6.355, 13.542, 5.887], [8.619, 10.854, 7.732], [9.974, 3.375, 6.339], [14.547, 3.676, 2.46], [0.831, 6.413, 7.036], [8.081, 0.918, 4.375], [14.517, 7.778, 12.593], [3.298, 11.023, 5.229], [7.275, 5.536, 0.236], [2.908, 8.598, 14.179], [4.298, 4.622, 7.568]], "Se": [[4.159, 7.515, 1.0], [8.995, 10.183, 1.86], [11.641, 13.64, 7.062], [2.424, 12.721, 11.094], [12.794, 9.248, 7.2], [2.089, 3.338, 1.601], [1.959, 4.614, 8.061], [9.737, 5.017, 4.6], [12.055, 8.763, 3.643], [2.703, 10.945, 14.477], [3.522, 4.782, 12.08], [10.293, 1.292, 5.227], [8.253, 3.192, 7.984], [3.479, 8.701, 11.833], [5.24, 4.794, 5.448], [3.985, 13.294, 5.688], [7.703, 13.73, 0.873], [9.315, 6.521, 9.7], [13.825, 5.69, 5.571], [0.36, 13.742, 1.654], [2.543, 10.606, 3.003], [0.926, 7.327, 14.586], [7.841, 13.307, 4.028], [12.233, 7.259, 12.856], [7.413, 12.915, 7.966], [5.511, 6.015, 9.087], [1.786, 10.369, 6.942], [0.642, 6.237, 11.016], [7.378, 8.941, 8.434], [13.955, 10.347, 1.086], [4.605, 2.546, 8.74], [7.716, 2.308, 2.543], [13.276, 13.193, 13.192], [5.593, 3.86, 0.639], [6.693, 3.024, 11.806], [9.593, 10.753, 5.585], [10.326, 14.572, 10.176], [2.517, 7.514, 5.717], [6.342, 1.168, 5.972], [14.6, 10.089, 11.948], [0.382, 13.585, 5.596], [6.731, 6.758, 13.039], [11.325, 13.206, 1.934], [11.915, 0.292, 13.698], [11.741, 4.018, 7.786], [10.449, 3.179, 11.395], [13.082, 3.456, 0.674]], "Te": [[4.988, 9.383, 7.724], [14.097, 1.823, 4.209], [14.633, 1.864, 7.888], [7.208, 6.94, 2.488], [9.066, 6.926, 6.167], [11.089, 6.828, 2.023], [0.025, 6.182, 3.28], [12.866, 4.11, 11.507], [4.638, 12.51, 9.805], [14.1, 7.375, 8.991], [3.341, 1.004, 13.402], [13.56, 11.765, 4.702], [6.548, 11.668, 11.661], [0.85, 2.243, 14.035], [9.175, 7.124, 12.201], [10.34, 10.527, 9.651], [3.146, 1.355, 2.838], [1.558, 1.575, 10.046], [1.872, 1.858, 5.256], [6.222, 9.193, 1.34], [14.163, 12.586, 9.661], [10.309, 2.716, 1.861], [10.8, 8.687, 0.022], [9.82, 4.719, 14.702], [5.452, 9.557, 4.991], [6.351, 14.438, 11.534], [14.048, 1.497, 11.585], [9.783, 11.553, 12.989], [8.137, 0.577, 13.707], [3.013, 5.54, 4.194]]}}, "structure_relaxed_by_dft": {"cubic_cell_side_angstrom": 14.787, "positions_angstrom": {"Ge": [[10.181, 14.096, 12.475], [11.024, 8.748, 5.75], [13.27, 12.55, 0.687], [11.612, 12.755, 9.296], [9.514, 12.196, 0.717], [9.962, 4.175, 9.455], [4.806, 3.179, 13.329], [13.985, 14.104, 7.58], [14.702, 9.359, 5.482], [5.128, 4.132, 10.442], [2.055, 10.626, 12.159], [0.409, 11.606, 2.668], [6.388, 13.585, 5.843], [8.627, 10.885, 7.703], [10.054, 3.361, 6.428], [14.515, 3.671, 2.45], [0.821, 6.423, 7.071], [8.158, 0.966, 4.364], [14.484, 7.723, 12.645], [3.294, 11.064, 5.265], [7.248, 5.554, 0.263], [2.878, 8.577, 14.129], [4.318, 4.643, 7.561]], "Se": [[4.208, 7.49, 0.869], [8.995, 10.193, 1.838], [11.687, 13.618, 7.088], [2.371, 12.734, 11.091], [12.841, 9.332, 7.271], [2.068, 3.397, 1.643], [1.987, 4.635, 8.105], [9.873, 4.989, 4.675], [12.118, 8.815, 3.677], [2.679, 10.936, 14.431], [3.511, 4.73, 12.073], [10.367, 1.301, 5.23], [8.312, 3.141, 8.04], [3.372, 8.691, 11.753], [5.209, 4.889, 5.429], [4.013, 13.347, 5.614], [7.701, 13.787, 0.859], [9.308, 6.466, 9.784], [13.793, 5.722, 5.631], [0.329, 13.737, 1.634], [2.473, 10.554, 3.076], [0.913, 7.313, 14.629], [7.921, 13.353, 4.031], [12.203, 7.258, 12.915], [7.357, 12.903, 7.944], [5.532, 6.026, 9.111], [1.798, 10.493, 7.004], [0.582, 6.16, 11.062], [7.454, 8.907, 8.345], [13.979, 10.319, 1.074], [4.687, 2.543, 8.718], [7.79, 2.343, 2.519], [13.316, 13.197, 13.177], [5.575, 3.854, 0.673], [6.736, 3.065, 11.854], [9.687, 10.776, 5.602], [10.32, 14.587, 10.18], [2.473, 7.543, 5.725], [6.357, 1.19, 5.91], [14.517, 10.039, 11.974], [0.363, 13.573, 5.565], [6.719, 6.777, 13.08], [11.328, 13.212, 1.907], [11.985, 0.291, 13.685], [11.798, 3.969, 7.936], [10.517, 3.244, 11.561], [13.112, 3.486, 0.609]], "Te": [[5.035, 9.324, 7.713], [14.098, 1.833, 4.221], [14.755, 1.818, 7.915], [7.156, 6.994, 2.485], [9.14, 6.946, 6.139], [11.065, 6.821, 1.981], [14.714, 6.173, 3.301], [12.96, 4.262, 11.49], [4.574, 12.37, 9.826], [14.136, 7.466, 9.0], [3.355, 1.003, 13.472], [13.524, 11.756, 4.7], [6.44, 11.747, 11.752], [0.893, 2.272, 14.024], [9.155, 7.166, 12.243], [10.312, 10.563, 9.674], [3.052, 1.312, 2.761], [1.671, 1.511, 10.058], [1.883, 1.825, 5.232], [6.221, 9.232, 1.237], [14.178, 12.601, 9.704], [10.363, 2.678, 1.792], [10.772, 8.763, 0.067], [9.859, 4.82, 14.783], [5.419, 9.565, 4.967], [6.333, 14.522, 11.597], [14.139, 1.629, 11.545], [9.79, 11.58, 12.989], [8.166, 0.585, 13.678], [2.881, 5.501, 4.257]]}}, "run_times": ["melt and quench on a learned NEP in LAMMPS, and an anneal on PET-MAD-S 1.6, 6 runs (100 atoms): 923 to 1,603 s each on 4 vCPUs (AMD EPYC).", "r²SCAN+rVV10 relaxation in VASP, 6 runs (100 atoms): 519 to 2,143 s each on 16 vCPUs (AMD EPYC, Intel Xeon).", "r²SCAN response to a field in VASP, 4 runs (100 atoms): 2,645 to 12,411 s each on 16 vCPUs (AMD EPYC).", "r²SCAN+rVV10 force constants in VASP, 3 runs (100 atoms): 581 to 855 s each on 16 vCPUs (AMD EPYC).", "r²SCAN+rVV10 elastic constants in VASP, 6 runs (100 atoms): 899 to 2,719 s each on 16 vCPUs (AMD EPYC, Intel Xeon).", "HSE06 levels in VASP, 4 runs (100 atoms): 174 to 472 s each on 16 vCPUs (AMD EPYC, Intel Xeon).", "r²SCAN optical spectrum in VASP, 4 runs (100 atoms): 821 to 1,226 s each on 16 vCPUs (AMD EPYC)."]}